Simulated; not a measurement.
{"formula": "Cs2AgAlSb2", "space_group": "Ibam", "property": "band gap", "method": {"name": "HSE06, without phonons or spin–orbit coupling, but for the values that name the coupling", "program": "dft", "known_error": "In our tests on 80 compounds of Cu or Ag, HSE06 missed the measured gap by 0.35 eV on average, and was usually too narrow."}, "notes": ["The change that spin–orbit coupling makes to the gap is from HSE06 made self-consistent with it.", "Coordinates of k are in the reciprocal axes of the conventional cell."], "structure": {"cell": {"a": 6.83, "b": 17.5, "c": 6.738}, "sites": [["Cs", "8j", 0.2234, 0.1747, 0], ["Ag", "4a", 0, 0, 0.25], ["Al", "4b", 0.5, 0, 0.25], ["Sb", "8j", 0.2227, 0.4124, 0]], "relaxed_in": "r²SCAN+rVV10", "starting_structure": "a calculated one from the Alexandria database"}, "values": {"band_gap_eV": 0.67, "gap_type": "indirect", "valence_top_at": "zone-boundary point k = (0, 1, 0)", "conduction_bottom_at": "Γ", "least_direct_gap_eV": 0.72, "least_direct_gap_at": "zone-boundary point k = (0, 1, 0)", "band_gap_with_spin_orbit_eV": 0.53, "least_direct_gap_with_spin_orbit_eV": 0.58}, "ground_state": {"method": "r²SCAN+rVV10", "program": "dft", "energy_above_hull_meV_per_atom": 22, "band_gap_eV": 0.36, "band_gap_with_spin_orbit_eV": 0.24, "magnetic_order": "none"}, "notes_on_the_results": {"notes": ["The coupling changes the ground state's gap by at most a third, and on average narrows its direct gaps by under a third of the least one, so the bands are taken not to be inverted by it."]}, "run_times": {"this_property": ["HSE06 single point with band energies, 3 runs (12 atoms): from 10 s (9 k-points, bands at 4 k-points) to 15 s (3×3×3 k-mesh, bands at 4 k-points) on 16 vCPUs (AMD EPYC), summing to 40 s.", "HSE06+SOC single point with band energies, 3 runs (12 atoms, 3×3×3 k-mesh): from 40 s (bands at 1 k-point) to 65 s (bands at 7 k-points) on 32 vCPUs (AMD EPYC), summing to 2.8 min.", "Together these used 1.7 vCPU-hours."]}}